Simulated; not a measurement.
{"formula": "LiAlSi2O6", "space_group": "C2/c", "property": "point defect", "of": {"defect": "Al on Si's site"}, "method": {"name": "r²SCAN supercell at one k-point, searched from several starting structures in PBEsol, corrected for its size, and set against HSE06's band edges", "program": "VASP 6.6.1, with our DFT code for the band edges and the permittivity, and pydefect 0.10.1 for the correction"}, "notes": ["Charges from +3 to −1 were calculated, in a supercell of 80 atoms whose images lie 9.5 Å apart. There, at one mean-value k-point, away from Γ, VASP relaxed 16 defect structures with PBEsol, and then, with r²SCAN, the best at each charge that the defect held. A relaxation stops, often at its first step in the second functional, once it is predicted to gain under 4 meV more in the first or 8 meV in the second, and that gain is counted. One that runs out of steps may have up to 50 meV left. The size correction (after Kumagai and Oba) uses a static permittivity of 7.0 to 13.4 by axis.", "The remaining notes are on the crystal's structure and ground state.", "The gap in r²SCAN is typically 20 to 30% too narrow, by our tests."], "structure": {"cell": {"a": 9.495, "b": 8.388, "c": 5.221, "beta": 110.42}, "sites": [["Li", "4e", 0, 0.2284, 0.25], ["Al", "4e", 0, 0.5929, 0.25], ["Si", "8f", 0.2061, 0.0937, 0.7416], ["O", "8f", 0.1095, 0.4171, 0.1416], ["O", "8f", 0.1348, 0.2673, 0.6997], ["O", "8f", 0.1441, 0.0158, 0.4367]], "relaxed_in": "r²SCAN", "starting_structure": "a measured one from the Crystallography Open Database"}, "values": {"host_band_gap_eV": 7.54, "stable_charges": [1, 0, -1], "transition_levels": [{"charges": "+1/0", "above_valence_band_eV": 0.05, "below_conduction_band_eV": 7.49}, {"charges": "0/-1", "above_valence_band_eV": 1.51, "below_conduction_band_eV": 6.03}], "formation_energy_with_fermi_level_at_valence_band_top_eV": {"+2": 2.7, "+1": 2.26, "0": 2.31, "-1": 3.82}, "formation_energy_with_fermi_level_in_mid_gap_eV": 0.05, "growth_for_these_energies": {"favours_the_defect": "most", "chemical_potentials_from_elements_at_0_K_eV": {"Al": -6.64, "Si": -6.86}, "in_equilibrium_with": ["the phases into which the crystal would decompose, in its place", "O₂ gas at 1000 K and 1 bar", "solid SiO₂ from the Materials Project", "solid Al₂SiO₅ from the Materials Project"]}, "opposite_growth": {"chemical_potentials_from_elements_at_0_K_eV": {"Al": -1.75, "Si": 0.0}, "in_equilibrium_with": ["the phases into which the crystal would decompose, in its place", "elemental Si", "solid SiO₂ from the Materials Project", "solid LiAlSiO₄ from the Materials Project", "solid Li₂Si₂O₅ from the Materials Project"], "adds_to_formation_energy_eV": 1.97}, "unpaired_electrons": {"+1": 0, "0": 1, "-1": 0}, "capture_of_a_carrier": {"charge_before": 0, "captures": "electron", "zero_phonon_line_eV": 6.03, "relaxation_energy_eV": 1.41, "mean_phonon_energy_meV": 79, "huang_rhys_factor": 17.9, "classical_barrier_to_nonradiative_capture_eV": 3.77, "emission_peak_if_radiative_eV": 4.62, "emission_width_at_300_K_eV": 0.82}}, "ground_state": {"method": "r²SCAN", "program": "our DFT code", "energy_above_hull_meV_per_atom": 7, "magnetic_order": "none"}, "notes_on_the_results": {"notes": ["Aligned by the mean electrostatic potential, HSE06's valence-band top lies 0.88 eV below r²SCAN's, and its conduction-band bottom 0.20 eV above r²SCAN's, whose gap is 6.46 eV with the supercell's settings. Unless it is said below, a deep level stays put while those edges move, so its depth changes by that edge's shift.", "At a charge of −1, it has 4 O at 1.69 to 1.75 Å, where Si had 4 O at 1.59 to 1.64 Å. At a charge of 0, with one unpaired electron and 64% of the atoms' spin on one O, it has 4 O at 1.72 to 1.78 Å, where Si had 4 O at 1.59 to 1.64 Å. At a charge of +1, it has 5 O at 1.70 to 1.95 Å, where Si had 4 O at 1.59 to 1.64 Å, and lies 0.8 Å off the site, and one O atom has moved 1.5 Å off its site, and two O have formed a bond of 1.53 Å.", "These energies put the crystal 7 meV per atom above its competing phases of other formulas, which is within the functional's error, so it is taken as level with them, which narrows the chemical potentials' range or fixes them.", "At a charge of 0 the defect can capture an electron from the conduction-band bottom, which frees 6.03 eV. The atoms then move, by 1.8 amu^½ Å in mass-weighted distance, and give 1.41 eV to phonons, so the emission peaks at 4.62 eV. Of that relaxation, 0.52 eV is the correction for the cell's size, mostly for the ions' polarisation beyond it. The motion and its forces are only those within the cell. By the forces that set off that motion, the phonons' mean energy is 79 meV, and so the Huang–Rhys factor is 18. That makes the band 0.79 eV wide at half its height in the cold, and 0.82 eV at 300 K. The two states' parabolas cross 3.8 eV up, which is the classical barrier to capture without light. Any error in HSE06's gap passes into these energies. Stiff modes rule the phonons' mean energy, so the Huang–Rhys factor is a lower bound. In our tests in GaN, this method's emission peaks were 0.15 to 0.9 eV too low.", "O₂ is taken as no richer than at 1000 K and 1 bar, and all else is at 0 K. With the Fermi level less than 3.72 eV below the conduction-band bottom its energy is below zero, so it would form until it had pushed the Fermi level back.", "At a charge of +2, where it isn't stable, the last carriers may be the band's own, which only so small a cell holds near the defect. The level (+1/0) lies inside r²SCAN's own valence band, and would leave the gap if it moved with that edge to HSE06's. The level (+1/0) lies so near the valence-band top that the charge +1 may not be stable. By this method, the last hole at a charge of +1 is bound hardly more deeply, if at all, than one that traps itself in the perfect crystal, which gains 1.02 eV with its self-interaction avoided. So it may belong or pass to the host, and that charge may not be stable. This Al has no valence electron left to give once the defect's charge is −1, so at +1 the further holes are on the host's atoms. Only the nearest neighbours are listed, so longer bonds may be left out. HSE06 often makes so wide a gap too narrow, by a few tenths of an eV or, in the widest, by over 2 eV, so levels may lie further from one edge or both than is given, and one just inside the true gap may be missed. The edges' error also passes into the formation energies of charged states, and of those with a shallow or localised carrier."], "on_the_method": {"known_error": "This sort of defect wasn't checked systematically, but donors' levels deeper than 0.1 eV were 0.4 eV from measured ones on average, and anion vacancies' 0.6 eV; formation energies were 0.5 eV off for Schottky and Frenkel pairs, nearly all in halides, and a like calculation of neutral oxygen vacancies was 0.8 eV off."}}, "run_times": {"this_property": ["Our DFT code, r²SCAN single point (20 atoms, 48 k-points): 7 s on 4 vCPUs (AMD EPYC).", "Our DFT code, HSE06 single point with band energies (20 atoms, 30 k-points, bands at 1 k-point): 32 s on 16 vCPUs (AMD EPYC).", "Our DFT code, r²SCAN single point with band energies (20 atoms, 96 k-points, bands at 4 k-points): 13 s on 4 vCPUs (AMD EPYC).", "Our DFT code, r²SCAN DFPT Γ-point phonons, permittivity and Born charges with their ground state (20 atoms, 48 k-points, further k-points of its own for the field's response): 26 s on 16 vCPUs (AMD EPYC).", "pydefect, finite-size charge corrections, 18 runs: 2 to 3 s each on 4 vCPUs (AMD EPYC), summing to 40 s.", "Its runs, timed or not, include those on the perfect crystal, and any on an element, but not those behind its hull of competing phases."]}}